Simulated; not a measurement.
{"film": "amorphous In–Ga–Zn oxide (In:Ga:Zn = 1:3:2)", "defect": "two H in an oxygen vacancy", "method": "Plane-wave PAW DFT in VASP 6.6.1, with the potentials In_d, Ga_d_GW, Zn, O and H, at 450 eV, in a periodic amorphous cell of about 72 metal atoms, made self-consistent at the one k-point (¼, ¼, ¼). Each run begins with a rough one in PBEsol, which in a charged cell gives a BRMIX warning, as it starts from neutral atoms. Every run is a single point at a structure that r²SCAN relaxed in our DFT code, in a cell that a learned potential had quenched. A defect's structure is a minimum from a search about one site. It needn't be the lowest there, nor its charge the stable one. The cell has one defect for about 100 O, and a uniform background cancels any charge. Its O are matched to the perfect film's by the least movement, which also names any vacant site, and a distance from the defect is from the nearest of that site and its H. r²SCAN and LAK are meta-GGAs, and HSE06 is a screened hybrid. A shift is a core electron's binding energy, as XPS sees it, less its element's mean in the perfect cell. An initial-state shift has no hole, and is that of the depth of r²SCAN's 1s level, for the metals too. A shift with the hole comes from the cost in total energy of taking an electron from one atom's O 1s, In 3d, Ga 2p or Zn 2p shell and out of the cell, while the valence electrons relax, without spin, and the atoms and the other core electrons are held. That cost less the 1s level's depth is set against its mean over eight O, or two atoms of that metal, drawn at random from the perfect cell, and the difference is added to the initial-state shift. A defect's cell is aligned with the perfect one on the levels of the half of the atoms that lie furthest from the defect. The atoms described are any hydroxyl's O, the nearest metal to any H on metal and, where electrons are trapped, the nearby metal or pair of metals whose spheres gain most s electrons in r²SCAN. Beside an H, those must also match the metals that hold the electrons in our DFT code. If that leaves no O or no metal, the most changed one is added, which is that within 4 Å whose 1s level the defect moves most, up or down. In, Ga and Zn count as bonded to O within 2.65, 2.35 and 2.5 Å, and to H within 2.45, 2.2 and 2.25, and H to O within 1.3.", "film's_making": "The film is modelled by 8 cubic, periodic and stoichiometric cells of 168 atoms, with no surface and no hydrogen of their own. A learned potential cooled each from a melt, at 10 K/ps from 1,900 to 700 K, at no pressure. r²SCAN relaxed the cells to zero pressure, though a cube keeps a shear stress of about 1 GPa, and aged them: it put a vacancy (neutral, and +2) or a proton at each O, or a hydride beside each metal atom, relaxed, undid that and relaxed again, and kept any form that was over 0.04 eV lower with no O–O or metal–metal bond. A wider search can still find lower ones. A sputtered or ALD film isn't made so, and its structure may differ.", "known_errors": "An initial-state shift can have the wrong sign beside a defect: in our first 450 or so defects, r²SCAN's hole added 0.4 to 1.0 eV at a hydroxyl, and took 0.3 to 1.0 eV from a metal with trapped electrons, 0.2 ± 0.1 from a hydride's metal and 0.1 ± 0.2 from an O beside a vacancy. Beside a charged defect that was alone, with no free carriers, the shifts would be roughly 0.2 eV higher for each positive charge and lower for each negative one, which can be 100% of them, and that isn't added. The few drawn atoms leave the zero of the shifts with a hole unsure by about 0.04 eV, or 8% of a shift of 0.5 eV. In five defects' cells, a cutoff of 600 eV or four k-points moved r²SCAN's shifts by at most 0.01 eV, or 2% of their mean size. Between gases, such shifts were within about 5% of those of PySCF with all electrons, though each metal had only two or three gases. No larger cell was tried, and no second code has repeated a film.", "lab_check": "Against hydroxyls' measured O 1s shifts in eight crystalline hydroxides and oxyhydroxides, r²SCAN's were 14% (0.16 eV) off on average, mostly too small, which passes our bar of 25%. LAK's and HSE06's were 12% off. In amorphous InGaZnO₄, ZnGa₂O₄ and ZnAl₂O₄, seven separations of O 1s from a metal's line, less the same in that metal's own oxide, were 92% (0.23 eV) off in r²SCAN, which misses that bar, though the sources themselves scatter by 0.1 to 0.3 eV. The shifts of metal–metal bonds in GaSe and InSe had the right sign and were 33% too small, but are too few for a test. No shift at a vacancy or a hydride was checked.", "series": "XPS shifts: pairs of H in oxygen vacancies in amorphous In–Ga–Zn oxide (In:Ga:Zn = 1:3:2)", "cell": {"name": "cell 5, site 78", "atoms_with_no_defect": "In12 Ga36 Zn24 O96", "side_Å": 12.89, "film's_density_g/cm³": 5.48}, "charge": "0", "hydrogen_is": "two H on metals", "metals_about_the_vacant_site_in_the_perfect_film": "InGaZn2", "atoms_within_4_Å_of_the_defect_or_described_below,_by_their_numbers_in_this_cell,_xyz_in_Å": "the vacant site: 0.84 -0.02 -0.78; H 167: 0.00 0.00 0.00; H 168: 1.09 0.15 -2.20; Ga 28: 0.12 1.53 -0.05; Zn 61: -0.06 -1.01 -1.80; In 2: 2.93 0.83 -1.66; Zn 69: 2.13 -1.53 0.43; O 166: 0.84 -2.40 -0.75; O 96: 1.41 2.33 -1.17; O 148: -2.01 0.04 1.50; O 144: 0.40 -1.92 -3.52; Zn 52: -0.73 -1.38 2.05; O 145: 3.18 0.14 0.35; O 136: -2.00 -1.00 -1.32; O 155: 3.40 -1.14 -2.29; O 88: 0.84 1.95 1.63; Ga 35: 2.20 -2.02 -3.38; O 147: 1.24 -1.06 2.24; O 157: -1.11 2.53 -1.10; O 107: 3.51 1.35 -3.71; Ga 16: -3.11 -0.44 0.11; Ga 23: 0.16 3.29 -2.49; Ga 40: 1.47 0.71 2.86; O 135: 0.96 2.83 -4.11; O 142: 2.77 -1.27 -5.03; O 72: -1.10 -3.12 1.41; Zn 48: -0.61 -3.64 -0.36; O 106: -2.52 0.85 -3.54; O 82: 3.40 -3.00 -0.32; O 137: 4.11 2.63 -1.41; Ga 45: 4.01 0.07 -4.91", "atoms": [{"line": "O 1s of atom 145", "is": "the most changed O within 4 Å", "neighbours_(and_how_many_O_each_metal_has)": "Ga at 1.86 Å (4 O), Zn at 1.97 Å (4 O), In at 2.14 Å (5 O)", "from_the_defect_Å": 2.59, "in_the_perfect_film": "Ga at 1.82 Å (4 O), Zn at 2.04 Å (5 O), In at 2.11 Å (6 O)", "moved_from_there_Å": 0.18, "initial-state_shift_in_r²SCAN_eV": -0.03, "of_which_the_change_from_the_perfect_film_eV": 0.42, "shift_with_the_hole_eV": {"r²SCAN": -0.09, "LAK": -0.07, "HSE06": -0.09}}, {"line": "Ga 2p of atom 28", "is": "the nearest metal to an H on metal", "neighbours": "O at 1.88, 1.89 and 1.90 Å; H at 1.54 Å; nearest metal Ga at 3.01 Å", "from_the_defect_Å": 1.54, "in_the_perfect_film": "O at 1.79, 1.86, 1.87 and 1.91 Å; nearest metal Ga at 2.97 Å", "moved_from_there_Å": 0.17, "initial-state_shift_in_r²SCAN_eV": 0.73, "of_which_the_change_from_the_perfect_film_eV": 0.15, "shift_with_the_hole_eV": {"r²SCAN": 0.54, "LAK": 0.57, "HSE06": 0.55}}, {"line": "Zn 2p of atom 61", "is": "the nearest metal to an H on metal", "neighbours": "O at 1.96, 2.00 and 2.00 Å; H at 1.69 and 2.07 Å; nearest metal Ga at 2.94 Å", "from_the_defect_Å": 1.69, "in_the_perfect_film": "O at 1.93, 1.94, 1.94 and 1.94 Å; nearest metal Zn at 2.92 Å", "moved_from_there_Å": 0.36, "initial-state_shift_in_r²SCAN_eV": 0.43, "of_which_the_change_from_the_perfect_film_eV": 0.67, "shift_with_the_hole_eV": {"r²SCAN": -0.03, "LAK": -0.12, "HSE06": -0.04}}], "other_atoms_within_4_Å": {"columns": "the atom (and its neighbours), its distance from the defect in Å, its initial-state shift in r²SCAN, and the change in that from the perfect film, in eV", "rows": ["In 2 (5 O and 1 H, was 6 O) 2.03 0.13 -0.01", "Zn 69 (4 O, was 5 O) 2.32 0.47 0.55", "O 166 (Zn4) 2.38 -0.26 0.40", "O 96 (In2Ga2) 2.42 0.51 0.11", "O 148 (Ga2Zn) 2.51 0.05 -0.17", "O 144 (InGaZn) 2.56 -0.26 -0.27", "Zn 52 (4 O) 2.57 0.00 -0.01", "O 136 (Ga2Zn) 2.60 0.24 0.01", "O 155 (InGa2) 2.65 -0.02 -0.09", "O 88 (Ga3) 2.68 0.84 -0.19", "Ga 35 (4 O) 2.71 0.27 0.00", "O 147 (GaZn3) 2.77 0.67 0.09", "O 157 (Ga2Zn2) 2.97 0.86 -0.08", "O 107 (In2Ga2) 3.09 0.53 0.06", "Ga 16 (4 O) 3.14 0.02 0.04", "Ga 23 (5 O) 3.29 0.24 0.06", "Ga 40 (4 O) 3.29 0.34 -0.02", "O 135 (Ga3) 3.29 -0.32 0.00", "O 142 (Ga3) 3.59 0.78 0.03", "O 72 (GaZn2) 3.60 -0.60 -0.01", "Zn 48 (4 O) 3.71 -0.11 0.12", "O 106 (InGaZn) 3.91 0.22 -0.03", "O 82 (Ga2Zn2) 3.95 0.09 0.18", "O 137 (In3Zn) 3.98 0.14 0.04", "Ga 45 (4 O) 3.99 0.41 -0.01"]}, "initial-state_shifts_in_r²SCAN_of_the_cell's_95_O": {"mean_change_from_the_perfect_film_of_the_17_within_4_Å_eV": 0.03, "greatest_eV": {"here": 0.86, "at_the_same_sites_in_the_perfect_film": 1.03}, "number_over_+0.8_eV": {"here": 2, "at_the_same_sites_in_the_perfect_film": 2}}, "mean_seconds_for_one_hole_on_16_vCPUs,_with_the_last_two_starting_from_r²SCAN's_orbitals": {"the start in PBEsol": 282, "r²SCAN": 527, "LAK": 486, "HSE06": 2637}, "run_times": ["r²SCAN ground state, with core levels and field gradients, in VASP, 2 runs (168 to 169 atoms): 504 to 850 s each on 16 vCPUs (AMD EPYC, Intel Xeon).", "single points with a core hole in r²SCAN, then LAK, then HSE06, in VASP, 3 runs (169 atoms): 3,001 to 4,935 s each on 16 vCPUs (AMD EPYC, Intel Xeon).", "LAK ground state, with core levels and field gradients, in VASP (169 atoms): 984 s on 16 vCPUs (AMD EPYC).", "HSE06 ground state, with core levels and field gradients, in VASP (169 atoms): 3,265 s on 16 vCPUs (AMD EPYC)."]}